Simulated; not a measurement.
{"formula": "LaNiRhSnP", "space_group": "P4/nmm", "property": "Mössbauer parameters", "of": {"nucleus": "119Sn"}, "method": {"name": "r²SCAN", "program": "dft", "known_error": "In our tests its isomer shifts missed 27 measured ones by 0.12 mm/s on average, and its splittings were typically a quarter off, and too large for tin(II)."}, "notes": ["The parameters are for atoms at rest. Velocities are for the γ ray of 23.87 keV. The splitting has the sign of eQVzz, for the excited level's tabulated quadrupole moment Q of −132 mb (Stone, IAEA, INDC(NDS)-0833, 2021).", "The isomer shift is against CaSnO₃ or SnO₂, from the density at the nucleus by a straight line that is fitted to the measured shifts of 27 sites. How well it ranks similar crystals hasn't been tested.", "Spin–orbit coupling is left out, which can move the gradients at and beside Sn. In our tests it moved some heavy elements' by next to nothing, and Bi's in Bi₂Se₃ by over half."], "structure": {"origin_choice": 2, "cell": {"a": 4.234, "c": 10.281}, "sites": [["La", "2c", 0.25, 0.25, 0.2163], ["Ni", "2a", 0.75, 0.25, 0], ["Rh", "2c", 0.25, 0.25, 0.662], ["Sn", "2b", 0.75, 0.25, 0.5], ["P", "2c", 0.25, 0.25, 0.8902]], "relaxed_in": "r²SCAN", "starting_structure": "a calculated one from the Open Quantum Materials Database"}, "values": {"sites": {"Sn": {"isomer_shift_mm_per_s": 1.63, "quadrupole_splitting_mm_per_s": 0.93, "Vzz_1e21_V_per_m2": -11.3, "asymmetry": 0, "Vzz_axis": "along c"}}}, "ground_state": {"method": "r²SCAN", "program": "dft", "energy_above_hull_meV_per_atom": 45, "magnetic_order": "none"}, "notes_on_the_results": {"notes": ["By Löwdin's projections, Sn's valence shell holds 1.29 s and 2.72 p electrons, of which the p orbital along the axis of Vzz holds 1.02 electrons, and the two across it 0.85 each on average. These counts move charge from anions to cations, so they compare only between sites with like neighbours, and to about 0.03 electron. In our tests an imbalance of under 0.2 electron followed the gradient poorly. In a few test crystals an s electron was worth about +3.6 mm/s of shift, and a p electron −0.4."]}, "run_times": {"this_property": ["r²SCAN single point with electric field gradients (10 atoms, 2,250 k-points): 27 s on 16 vCPUs (AMD EPYC).", "r²SCAN single point with electric field gradients (10 atoms, 968 k-points): 52 s on 4 vCPUs (Intel Xeon).", "r²SCAN single point (10 atoms, 486 k-points): 58 s on 4 vCPUs (Intel Xeon).", "Together these used 15 vCPU-minutes."]}}